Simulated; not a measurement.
{"formula": "Y3IrO6", "space_group": "R-3", "property": "point defect", "of": {"defect": "Zr on Y's site"}, "method": {"name": "DD-RSH-CAM supercell at one k-point, with the atoms held where r²SCAN left them after a search in PBEsol, and corrected for its size", "program": "VASP 6.6.1, with our DFT code for the band gap and the permittivities, and pydefect 0.10.1 for the correction", "known_error": "Seventeen donors' levels were 0.19 eV from measured ones on average, but the six deeper than 0.1 eV were 0.4 off and the worst 1.7."}, "notes": ["Charges from +1 to −1 were calculated, in a supercell of 60 atoms whose images lie 9.7 Å apart. There, at one mean-value k-point, away from Γ, VASP relaxed eleven defect structures with PBEsol, and then, with r²SCAN, the best at each charge that the defect held. A relaxation stops, often at its first step in the second functional, once it is predicted to gain under 4 meV more in the first or 8 meV in the second, and that gain is counted. One that runs out of steps may have up to 50 meV left. The size correction (after Kumagai and Oba) uses a static permittivity of 13.2 to 13.6 by axis.", "Where Zr has a partly filled d or f shell, its levels are less sure, since its structures and spins come from semilocal functionals, and a hybrid too can misplace such a shell.", "Each charge's spin was chosen at a k-point that splits degenerate levels, and in PBEsol unless another came close there, so a higher one may be the true one. Only the nearest neighbours are listed, so longer bonds may be left out.", "The remaining notes are on the crystal's structure and ground state.", "In our tests on compounds of Rh, Ir, Pd, Pt or Au with oxygen or a halogen, the gap in r²SCAN was typically 30 to 50% narrower than HSE06's, which may itself be too wide.", "With spin–orbit coupling a gap in r²SCAN is usually too narrow, so it needn't be nearer the real one than the gap without."], "caution": "Some of these results are doubtful; see the notes after them.", "structure": {"cell": {"a": 9.669, "c": 9.996}, "sites": [["Y", "18f", 0.0464, 0.267, 0.1865], ["Ir", "3a", 0, 0, 0], ["Ir", "3b", 0, 0, 0.5], ["O", "18f", 0.0305, 0.197, 0.8939], ["O", "18f", 0.0366, 0.2094, 0.4017]], "relaxed_in": "r²SCAN", "starting_structure": "a calculated one from the Alexandria database"}, "values": {"host_band_gap_eV": 5.28, "stable_charges": null, "transition_levels": [{"charges": "+1/0", "above_valence_band_eV": 3.06, "below_conduction_band_eV": 2.23}, {"charges": "0/-1", "above_valence_band_eV": null, "below_conduction_band_eV": null}]}, "ground_state": {"method": "r²SCAN", "program": "our DFT code", "energy_above_hull_meV_per_atom": 78, "magnetic_order": "none"}, "notes_on_the_results": {"notes": ["VASP then ran DD-RSH-CAM on three of the defect's structures and on the perfect cell, with the atoms held. Those are the states that were stable in r²SCAN or might become so, with any other spin that lay lowest in PBEsol but that neither of the two could hold, and the hybrid hasn't tested any other charge. The valence-band top is the perfect cell's highest level, moved by r²SCAN's step from its k-point to the true top, and the gap of 5.3 eV is DD-RSH-CAM's by our DFT code. These values leave out spin–orbit coupling, which narrows the ground state's gap by 0.21 eV. DD-RSH-CAM's share of exact exchange falls from 100% at short range to 22% at long range, which is the inverse of the crystal's electronic permittivity, and is half way between at 0.3 Å. Where a band edge is made of d levels whose shell isn't full, DD-RSH-CAM's gap can be far too wide: by 1 to 3 eV in the monoxides from MnO to NiO (Liu et al., 2020, J. Phys.: Condens. Matter 32, 015502). In our tests it is 0.7 eV too wide in TiO₂, whose shell is empty, and in LiCoO₂, whose cobalt has no moment, it is 6.5 eV where HSE06 gives 4.2.", "The study in r²SCAN has these doubts. At a charge of −1, but for the move of the conduction-band bottom to HSE06's, electrons are bound hardly more deeply than in the perfect crystal, if at all, and may lie on the host. So that charge isn't counted. Whether a charge more negative than +1 is stable isn't known, since that turns on an energy that this method can't give. The hybrid ran only on its structures, so a level beside a charge of −1 isn't settled here either.", "As the Fermi level rises through the gap, the defect's charge seems to go from +1 to 0, then −1. (+1/0) lies 3.06 eV above the valence-band top and 2.23 eV below the conduction-band bottom. (0/−1) isn't settled, and came out 3.21 eV above the valence-band top and 2.07 eV below the conduction-band bottom.", "Counting from the valence-band top, the study from r²SCAN's energies, in HSE06's gap of 3.9 eV, has (+1/−1) at 2.18 eV. That puts (+1/−1) 1.67 eV below HSE06's conduction-band bottom. Not all of that study's levels are settled.", "At a charge of +1, it has 6 O at 2.05 to 2.20 Å, where Y had 6 O at 2.21 to 2.33 Å. At a charge of 0, with one unpaired electron and 69% of the atoms' spin on one Ir, it has 6 O at 2.02 to 2.21 Å, where Y had 6 O at 2.21 to 2.33 Å. At a charge of −1, it has 6 O at 1.93 to 2.25 Å, where Y had 6 O at 2.21 to 2.33 Å."]}, "run_times": {"this_property": ["Our DFT code, r²SCAN DFPT permittivity and Born charges with their ground state (20 atoms, 54 k-points, further k-points of its own for the field's response): 19 s on 16 vCPUs (AMD EPYC).", "Our DFT code, RPA@r²SCAN dielectric matrix at one q-point with its ground state (20 atoms, 4 k-points, 1,125 empty bands, 150 eV screening cutoff): 30 s on 16 vCPUs (Intel Xeon).", "Our DFT code, DD-RSH-CAM single point (20 atoms, 54 k-points): 95 s on 16 vCPUs (Intel Xeon Platinum 8488C).", "Our DFT code, DD-RSH-CAM's screened stand-in single point with band energies (20 atoms, 54 k-points, bands at 1 k-point): 1.9 min on 16 vCPUs (AMD EPYC).", "Our DFT code, r²SCAN single point (20 atoms, 54 k-points): 11 s on 4 vCPUs (Intel Xeon 6975P-C).", "Our DFT code, HSE06 single point with band energies (20 atoms, 54 k-points, bands at 1 k-point): 72 s on 16 vCPUs (AMD EPYC).", "Our DFT code, r²SCAN single point with band energies (20 atoms, 81 k-points, bands at 4 k-points): 7 s on 4 vCPUs (AMD EPYC).", "Our DFT code, r²SCAN DFPT Γ-point phonons, permittivity and Born charges with their ground state (20 atoms, 54 k-points, further k-points of its own for the field's response): 2.7 min on 4 vCPUs (Intel Xeon 6975P-C).", "pydefect, finite-size charge corrections, 12 runs: 1 to 3 s each on 4 vCPUs (AMD EPYC), summing to 24 s.", "Its runs, timed or not, include those on the perfect crystal, and the semilocal search for the defect's structures."]}}